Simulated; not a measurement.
{"formula": "Ba2CaIrO6", "space_group": "Fm-3m", "property": "Bader charges", "method": {"name": "r²SCAN, with Bader's analysis of the density", "program": "our DFT code", "known_error": "In our tests on over 100 crystals, our DFT code's and VASP's mean charges of an element differed by 0.01 e in the median, and by about 0.3 e at most, in perchlorates, where our DFT code's match a calculation with all the electrons."}, "notes": ["A Bader charge is not an oxidation state: in a salt it's usually smaller, and in an alloy it also counts how the atoms share the space.", "Our own script averages the atoms' charges, and gives any maximum of the density on a bond between two like atoms of a non-metal or metalloid to those atoms.", "The values leave out spin–orbit coupling.", "The remaining notes are on the crystal's structure and ground state.", "The magnetic orders were compared without spin–orbit coupling, which is strong on Ir, and can change which is lowest.", "r²SCAN can choose the wrong magnetic order, or give one to a crystal that really has none."], "caution": "The crystal's structure or ground state is in some doubt; see the notes after the results.", "structure": {"cell": {"a": 8.37}, "sites": [["Ba", "8c", 0.25, 0.25, 0.25], ["Ca", "4a", 0, 0, 0], ["Ir", "4b", 0.5, 0.5, 0.5], ["O", "24e", 0.2698, 0, 0]], "relaxed_in": "r²SCAN", "starting_structure": "a measured one from the Crystallography Open Database"}, "values": {"mean_charges_e": {"Ba": 1.6, "Ca": 1.56, "Ir": 2.29, "O": -1.18}, "mean_basin_volumes_Å3": {"Ba": 22.9, "Ca": 10.6, "Ir": 10.2, "O": 13.3}}, "ground_state": {"method": "r²SCAN", "program": "our DFT code", "energy_above_hull_meV_per_atom": 0, "magnetic_order": "antiferromagnetic"}, "notes_on_the_results": {"notes": ["The remaining notes are on the crystal's structure and ground state.", "Without a U, the gap in r²SCAN of a compound with moments on an open d shell can be several times too narrow."]}, "run_times": {"this_property": ["Our DFT code, r²SCAN single point with Bader charges (20 atoms, 150 k-points, spin-polarised): 12 s on 16 vCPUs (AMD EPYC)."]}}